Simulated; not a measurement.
{"formula": "Sc3NiRh", "space_group": "P2_1/m", "property": "electric field gradients and quadrupole couplings", "method": {"name": "r²SCAN", "program": "our DFT code", "known_error": "In our tests on 74 crystals, 83 quadrupole couplings of various elements lay typically 10% from the measured ones, and within 25% four times in five, though small ones can be far off."}, "notes": ["The gradients are for atoms at rest. Vzz is the tensor's principal value of largest size. A coupling is the size of eQVzz/h, for the isotope's tabulated quadrupole moment Q (Stone, IAEA, INDC(NDS)-0833, 2021). A site's number counts its element's sites in the structure's order.", "The gradient at Ni is less sure than the known error says. In our repeats of gradients over 0.3 × 10²¹ V/m² that passed our other checks, our DFT code's and VASP's sizes differed by over a quarter at 17 of 48 sites of Ni and 12 of 44 of Ir, against 4% of all others."], "caution": "Some of these results are doubtful; see the notes after them.", "structure": {"cell": {"a": 6.67, "b": 3.899, "c": 7.583, "beta": 109.93}, "sites": [["Sc", "2e", 0.0859, 0.25, 0.2327], ["Sc", "2e", 0.3077, 0.25, 0.9265], ["Sc", "2e", 0.6391, 0.25, 0.4019], ["Ni", "2e", 0.0606, 0.25, 0.5866], ["Rh", "2e", 0.6516, 0.25, 0.8116]], "relaxed_in": "r²SCAN", "starting_structure": "a calculated one from the Alexandria database"}, "values": {"sites": {"Sc1": {"Vzz_1e21_V_per_m2": 2.84, "asymmetry": 0.55, "Vzz_axis": "at 74° to its shortest bond (to Rh)", "isotope": "45Sc", "quadrupole_coupling_size_MHz": 15.1, "highest_NQR_line_MHz": 3.14}, "Sc2": {"Vzz_1e21_V_per_m2": 2.26, "asymmetry": 0.97, "isotope": "45Sc", "quadrupole_coupling_size_MHz": 12.0, "highest_NQR_line_MHz": 2.32}, "Sc3": {"Vzz_1e21_V_per_m2": 1.83, "asymmetry": 0.42, "Vzz_axis": "at 87° to its shortest bond (to Ni)", "isotope": "45Sc", "quadrupole_coupling_size_MHz": 9.74, "highest_NQR_line_MHz": 2.05}, "Ni": {"Vzz_1e21_V_per_m2": -3.78, "asymmetry": 0.35, "isotope": "61Ni", "quadrupole_coupling_size_MHz": 14.8, "highest_NQR_line_MHz": 7.55}, "Rh": {"Vzz_1e21_V_per_m2": -10.5, "asymmetry": 0.23}}}, "ground_state": {"method": "r²SCAN", "program": "our DFT code", "energy_above_hull_meV_per_atom": 50, "magnetic_order": "none"}, "notes_on_the_results": {"notes": ["At Ni and Rh, a coarser mesh of k-points may change the gradient by up to a quarter, or by 0.04 × 10²¹ V/m² where it is small.", "Where the asymmetry is near 1, Vzz's sign and axis say little."]}, "run_times": {"this_property": ["Our DFT code, r²SCAN single point with electric field gradients, 2 runs (10 atoms): 24 s (1,008 k-points) and 48 s (2,160 k-points) on 16 vCPUs (AMD EPYC)."]}}